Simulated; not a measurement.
{"formula": "Hf2InC", "space_group": "P6_3/mmc", "property": "sound speeds, the Debye temperature, and rough estimates of the thermal conductivity", "method": {"name": "Christoffel's equation for sound, starting from the crystal as relaxed in revPBE+D3", "program": "dft", "run_in": "revPBE+D3", "by_quantity": ["Debye temperature, longitudinal speed of sound, transverse speed of sound: revPBE+D3, from the elastic constants"], "in_general": "The elastic constants, from strained cells in the ground state's own method, give the speeds and the Debye temperature. Cahill's model gives the conductivity of a glass, and Slack's formula a rough one for the crystal, with no scattering calculated and the anharmonicity guessed from Poisson's ratio. In our test on 51 measured crystals, with r²SCAN's elastic constants, Slack's was typically off by a factor of 2.6, either way. The ground state's own program gives the stresses. Our own scripts fit the elastic constants to them, and apply the published formulas."}, "values": {"longitudinal_sound_speed_of_a_polycrystal_in_km/s": 4.89, "shear_sound_speed_of_a_polycrystal_in_km/s": 2.98, "Debye_mean_of_the_sound_speeds_in_km/s": 3.29, "highest_sound_speed_in_any_direction_in_km/s": 5.02, "lowest_sound_speed_in_any_direction_in_km/s": 2.85, "acoustic_impedance_of_a_polycrystal_in_MRayl": 57.0, "Debye_temperature_from_the_elastic_constants_in_K": 379, "least_lattice_thermal_conductivity_at_300_K_by_Cahill's_model_in_W/(m_K)": 0.82, "lattice_thermal_conductivity_at_300_K_by_Slack's_formula_in_W/(m_K)": null}, "structure": {"cell": {"a": 3.291, "c": 14.699}, "sites": [["Hf", "4f", "1/3", "2/3", 0.5832], ["In", "2c", "1/3", "2/3", 0.25], ["C", "2a", 0, 0, 0]], "relaxed_in": "revPBE+D3", "starting_structure": "a calculated one from the Materials Project"}, "notes_on_the_results": {"notes": ["Sound, from the elastic constants by the DFT code's revPBE+D3: in a polycrystal 4.89 km/s lengthwise and 2.98 in shear, from a bulk modulus of 141 GPa, a shear modulus of 103 GPa and a density of 11.66 g/cm³. Its acoustic impedance is 57.0 MRayl.", "The three waves' speeds in km/s are 5.02, 3.11 and 2.85 along a; 4.80, 2.85 and 2.85 along c. Over all directions they range from 2.85 to 5.02.", "Debye temperature: 379 K, from a mean speed of 3.29 km/s, which is over the single crystal's directions and weights the slowest waves most.", "Cahill's model gives 0.82 W/(m K) at 300 K for the conductivity that its lattice would have as a glass, which is roughly the least that it could have.", "In revPBE+D3 it is a metal, whose electrons carry and scatter heat, so Slack's estimate is left out."]}, "run_times": {"this_calculation": ["revPBE+D3 relaxation in a fixed cell for the elastic constants, 4 runs (8 atoms, 2,205 k-points): from 10 s (3 steps) to 2.2 min (5 steps) on 16 vCPUs, summing to 3.9 min."]}}